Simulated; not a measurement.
{"formula": "CuCo4FeSe8", "space_group": "F-43m", "property": "relaxed structure and formation energy", "method": {"name": "r²SCAN", "program": "dft", "known_error": "On compounds other than oxides and halides in our tests, it missed measured formation enthalpies by 0.06 eV per atom and volumes by 1.6% on average. Its competing phases and elements may have used any of our builds. Put on one zero, their energies agreed within 0.13 meV per atom in nine of ten, but about one magnetic run in fifty ended in another state."}, "notes": ["A learned potential took the relaxation's first steps, and DFT finished it. No distortion of lower symmetry was looked for, except any that an order of spins or orbitals brings, so the crystal may be unstable against one.", "The hull is built from a list of measured and predicted phases of these elements, in the same method. Most of those were relaxed by a learned potential and then loosely by DFT, which in a few left the potential's cell as it was.", "In our tests the cohesive energies of 22 transition metals missed by 0.4 eV per atom on average, and a compound carries its elements' errors in proportion.", "A label such as Se1 counts that element's sites, in the structure's order.", "Our list of phases has no other structure of this formula, so none was compared.", "Its gap is called direct or indirect in the zone of the magnetic cell, which is twice as large as the crystal's primitive cell and folds its bands.", "r²SCAN's large moments can open a gap in a chalcogenide or pnictide of Fe, Co or Ni that is really a metal, as FeSe is, though a real gap may also be over twice as wide.", "r²SCAN can choose the wrong magnetic order, or give one to a crystal that really has none."], "caution": "Some of these results are doubtful; see the notes after them.", "structure": {"cell": {"a": 10.016}, "sites": [["Cu", "4a", 0, 0, 0], ["Co", "16e", 0.6268, 0.6268, 0.6268], ["Fe", "4c", 0.25, 0.25, 0.25], ["Se", "16e", 0.3865, 0.3865, 0.3865], ["Se", "16e", 0.862, 0.862, 0.862]], "relaxed_in": "r²SCAN", "before_relaxation": {"source": "a calculated one, made by putting other elements into a structure from the Materials Project or the Crystallography Open Database and relaxing it with the learned potential PET-OMat", "space_group": "F-43m", "cell": {"a": 10.01}, "sites": [["Cu", "4a", 0, 0, 0], ["Co", "16e", 0.626, 0.626, 0.626], ["Fe", "4c", 0.25, 0.25, 0.25], ["Se", "16e", 0.3858, 0.3858, 0.3858], ["Se", "16e", 0.8619, 0.8619, 0.8619]]}}, "values": {"formation_energy_eV_per_atom": -0.355, "energy_above_hull_meV_per_atom": 10, "cohesive_energy_eV_per_atom": 3.76, "band_gap_eV": 0.41, "gap_is_direct": false, "least_direct_gap_eV": 0.53, "density_g_per_cm3": 6.52, "volume_Å3_per_atom": 17.94, "magnetic_order": "antiferromagnetic", "kind_of_order_is_decided_in_this_method": false, "net_moment_μB_per_formula_unit": 0.0, "dimensions_of_bonding": 3, "is_polar": false, "nearest_neighbours_Å": {"Co–Se": 2.36, "Fe–Se": 2.37, "Cu–Se": 2.39}, "neighbours": {"Cu": "4 Se at 2.39 Å [CuSe₄ tetrahedron]", "Co": "6 Se (3 at 2.36 and 3 at 2.41 Å) [CoSe₆ octahedron, angles 84 to 96°]", "Fe": "4 Se at 2.37 Å [FeSe₄ tetrahedron]", "Se1": "1 Fe at 2.37 Å and 3 Co at 2.41 Å", "Se2": "3 Co at 2.36 Å and 1 Cu at 2.39 Å"}, "shortest_distances_of_other_pairs_Å": {"Co–Co": 3.49}, "lowest_mixture_of_other_formulas": [{"formula": "CuCo5Se8", "space_group": "F-43m", "share_of_atoms": 0.625, "formation_energy_eV_per_atom": -0.351, "structure_is_from": "OQMD"}, {"formula": "CuCo2Se4", "space_group": "Fd-3m", "share_of_atoms": 0.188, "formation_energy_eV_per_atom": -0.361, "structure_is_by_analogy": true}, {"formula": "Fe4Se5", "space_group": "P4/n", "share_of_atoms": 0.161, "formation_energy_eV_per_atom": -0.429, "structure_is_from": "our own calculations"}, {"formula": "CoSe2", "space_group": "Pnnm", "share_of_atoms": 0.027, "formation_energy_eV_per_atom": -0.335, "structure_is_from": "the Materials Project"}], "energy_above_that_mixture_meV_per_atom": 10}, "notes_on_the_results": {"notes": ["Through its 4 Se, Cu shares corners with 12 Co. Through its 6 Se, Co shares edges with 6 Co, and corners with 3 Cu and 3 Fe. Through its 4 Se, Fe shares corners with 12 Co.", "The formation energy is relative to fcc Cu, ferromagnetic fcc Co (lower in r²SCAN than its usual form), ferromagnetic bcc Fe and trigonal Se.", "The magnetic order is undecided, since the states that were compared may fill their orbitals differently."]}, "run_times": {"relaxation_and_ground_state": ["The learned potential PET-OMat, first guess at the structure, which DFT may not use (14 atoms): 8 s on 4 vCPUs (Intel Xeon).", "r²SCAN single point, 9 runs (14 atoms, spin-polarised): from 47 s (4×4×4 k-mesh, light settings) to 2.4 min (7×7×7 k-mesh) on 4 vCPUs, summing to 11 min.", "r²SCAN single point (28 atoms, 64 k-points, spin-polarised, light settings): 71 s on 16 vCPUs (AMD EPYC).", "r²SCAN relaxation (14 atoms, 6×6×6 k-mesh, spin-polarised, 5 steps): 1.8 min on 16 vCPUs (AMD EPYC).", "r²SCAN single point, 12 runs (14 atoms, light settings): from 13 s (5×5×5 k-mesh) to 68 s (5×5×5 k-mesh, spin-polarised) on 4 vCPUs, summing to 7.3 min.", "r²SCAN single point, 9 runs (spin-polarised): from 21 s (14 atoms, 5×5×5 k-mesh, light settings) to 2.0 min (28 atoms, 64 k-points, light settings) on 16 vCPUs, summing to 7.0 min.", "r²SCAN relaxation, 4 runs (spin-polarised): from 25 s to 35 s (both of those: 14 atoms, 144 k-points, 5 steps) on 16 vCPUs (AMD EPYC), summing to 2.1 min.", "r²SCAN single point with band energies, 2 runs (28 atoms, 108 k-points, spin-polarised): 47 s (bands at 12 k-points) and 70 s (bands at 37 k-points) on 16 vCPUs (AMD EPYC).", "Together these used 5.0 vCPU-hours."]}}